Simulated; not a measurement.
{"formula": "Y3Ni2Rh7", "space_group": "R-3m", "property": "optical response and colour of a metal", "method": {"name": "r²SCAN", "program": "dft", "known_error": "In our tests on 21 metals, its reflectance near 633 nm missed the measured one by 4 percentage points in the median, but by 19 to 28 in copper, TiN and AuAl₂, and in an earlier test by 38 in VN."}, "notes": ["The spectrum is that of independent particles, without local fields or spin–orbit coupling. The free electrons' damping isn't calculated, but taken as 0.1 eV. The transitions between bands are smeared by 0.1 eV, and their lifetimes, which would smooth peaks and dips, are left out.", "A reflectance is a flat surface's at normal incidence, and the colour is that of its mirror reflection in daylight. They and ε are means over polarisations. The film is free-standing and has that mean ε, and the sunlight is AM1.5G. The sphere is far smaller than the wavelength, and a value for a range is a mean over photon energy.", "The lowest plasmon is taken as the first energy at which ε₁ rises through zero with an ε₂ under 2, or under 5 if that zero is sharp. The strongest peak of energy loss can lie far higher. Over 8 eV ε₁ often grazes zero, so the plasmon can be many eV wide, and another zero could have counted. Its energy hasn't been tested against measurement."], "values": {"unscreened_plasma_energy_of_free_electrons_eV": 3.47, "least_unscreened_plasma_energy_over_polarisations_eV": 3.18, "polarisation_of_plasmon_and_onset": "across c", "lowest_plasmon_eV": 9.92, "interband_onset_eV": null, "reflectance_percent": {"450 nm": 61, "550 nm": 66, "633 nm": 68, "650 nm": 68}, "permittivity_at_633_nm": {"ε1": -12, "ε2": 29}, "interband_ε2": {"0.5 eV": 92, "0.75 eV": 79, "1 eV": 64, "1.25 eV": 52, "1.5 eV": 41, "2 eV": 27, "3 eV": 16, "5 eV": 6.1}, "plasmonic_quality_−ε1/ε2_at_633_nm": 0.43, "colour_CIELAB": {"L*": 85, "a*": 2, "b*": 5, "C*": 5}, "sunlight_absorbed_by_an_opaque_piece_percent": 32, "daylight_through_a_10_nm_film_percent": 18, "width_of_hyperbolic_range_eV": 0.0, "absorption_of_a_small_sphere_in_water_um2_per_um3": {"400 to 700 nm": 13, "700 to 1350 nm": 3.1}, "mean_interband_ε2_from_800_to_2500_nm": 64}, "structure": {"cell": {"a": 5.215, "c": 25.161}, "sites": [["Y", "3a", 0, 0, 0], ["Y", "6c", 0, 0, 0.1392], ["Ni", "6c", 0, 0, 0.3333], ["Rh", "3b", 0, 0, 0.5], ["Rh", "18h", 0.1659, 0.8341, 0.2539]], "relaxed_in": "r²SCAN", "starting_structure": "a calculated one from the Alexandria database"}, "ground_state": {"method": "r²SCAN", "program": "dft", "energy_above_hull_meV_per_atom": 1, "magnetic_order": "none"}, "notes_on_the_results": {"notes": ["The free electrons' plasma energy is 3.47 eV (3.6 across c and 3.2 along c). The plasmon is given for light polarised across c, where the crystal conducts best. With the transitions between bands, the lowest plasmon lies at 9.92 eV, where that polarisation's ε₁ rises through zero and ε₂, with the free electrons' part, is 1.3.", "For light polarised across c, the ε₂ of the transitions between bands is already over 1 at 0.3 eV, the lowest energy that is looked at, so no onset is given. A clear window, in which it stays under 1 just above the plasmon, is looked for only where the plasmon lies under 5 eV.", "At 633 nm, depending on the polarisation, it reflects 66% across c and 73% along c, a contrast of 6 points by the unrounded values.", "The absorption of a small sphere of it in water has no strong, clear peak between 0.5 and 5 eV, but rises to 87 μm² per μm³ by 5 eV. The sphere's plasmon needs ε₁ near −3.5 and a small ε₂.", "From 0.54 eV to 1.05 eV, ε₁ is negative for one polarisation and positive for another. But to count as hyperbolic it has to be larger in size than ε₂ in both, and no such range is 0.05 eV wide. Within that stretch it comes nearest at 0.84 eV, where ε is −17 + 72i across c and 19 + 79i along c."]}, "run_times": {"this_property": ["r²SCAN single point with independent-particle optics (12 atoms, 338 k-points, 169-point k-mesh for the optics, 216 bands, k·p interpolation between the k-points): 2.4 min on 4 vCPUs (AMD EPYC)."]}}